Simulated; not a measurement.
{"formula": "InGaAs2", "space_group": "I-42d", "property": "pair of antisites", "of": {"defect": "Ga and In on each other's sites", "charge": 0}, "method": {"name": "r²SCAN+rVV10 supercell, relaxed in a fixed cell", "program": "dft", "known_error": "It wasn't checked against measurement; in seven tests a larger cell changed it by up to 0.34 eV, and may change it by more where the two atoms aren't neighbours or leave their sites."}, "notes": ["Two nearby atoms of unlike elements, from among As, Ga and In, were exchanged in a supercell of 64 atoms that repeats every 11.8 Å, and all atoms were relaxed in the fixed cell.", "Only the neutral defect was calculated, though in a crystal with a gap a charged one may cost less."], "caution": "The crystal's structure or ground state is in some doubt; see the notes after the results.", "structure": {"cell": {"a": 5.875, "c": 11.654}, "sites": [["In", "4a", 0, 0, 0], ["Ga", "4b", 0, 0, 0.5], ["As", "8d", 0.2757, 0.25, 0.125]], "relaxed_in": "r²SCAN+rVV10", "starting_structure": "a calculated one from the Alexandria database"}, "values": {"energy_to_exchange_two_nearby_atoms_eV": 0.15}, "ground_state": {"method": "r²SCAN+rVV10", "program": "dft", "energy_above_hull_meV_per_atom": 8, "magnetic_order": "none"}, "notes_on_the_results": {"notes": ["The cheapest pair is Ga–In (4.15 Å), whose exchange takes 0.15 eV.", "The mean distance to the atoms that were nearest to each site goes from 2.45 to 2.60 Å with In on Ga's site (4 As) and from 2.63 to 2.48 Å with Ga on In's site (4 As).", "The crystal's gap in r²SCAN+rVV10 is 0.51 eV, and the swap leaves no level deep in it, and no free electrons or holes.", "A learned potential (PET-OMat) gave DFT its first guesses, and found no other low minimum by pushing the atoms around this pair, leaving aside any in which it goes back. Also relaxed: Ga–In (4.14 Å), 0.01 eV higher. Further pairs were relaxed only with that potential, which puts As–Ga (2.45 Å) and As–In (2.63 Å) higher, though it can misrank them.", "The remaining notes are on the crystal's structure and ground state.", "Only estimates put some other structures of this formula higher, so one may still be lower. They rest partly on a stored DFT result in the DFT code's r²SCAN, shifted by a fit to the scale of the DFT code's r²SCAN+rVV10, and partly on a structure that a learned potential relaxed, and DFT didn't.", "At its size, the gap in r²SCAN+rVV10 is typically 20 to 40% too narrow, by our tests, and can be under half the real one."]}, "run_times": {"this_property": ["The learned potential PET-OMat, relaxations of a supercell with an antisite pair (64 atoms, 4 defect positions): 19 s on 16 vCPUs (AMD EPYC).", "r²SCAN+rVV10 relaxation in a fixed cell, 3 runs (64 atoms, 9 k-points, 4 steps): 61 to 68 s each on 16 vCPUs (AMD EPYC), summing to 3.2 min.", "r²SCAN+rVV10 single point, 6 runs (64 atoms): from 70 s (9 k-points, spin-polarised) to 2.6 min (32 k-points) on 16 vCPUs (AMD EPYC), summing to 10 min.", "r²SCAN+rVV10 single point, 2 runs (8 atoms): 10 s (72 k-points) and 16 s (256 k-points) on 4 vCPUs (AMD EPYC).", "Together these used 3.8 vCPU-hours.", "Its runs, timed or not, include those on the perfect crystal."]}}